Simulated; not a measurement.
{"property": "migration barrier of a dopant or an impurity", "host": "Y3Al5O12", "host_structure": "garnet", "guest": "Pd", "defect": "interstitial Pd", "charge": 2, "unpaired_electrons": 0, "choice_of_charge": "A rough first look in r²SCAN tried the charges +2, +1 and 0. This one was taken as the lowest of those over part of the gap. It needn't be the stable one at a given Fermi level.", "definition": "The highest point of the lowest path that was found on which the guest can travel without end in at least one direction, counted from the defect's lowest form (a form is a relaxed local minimum), at a fixed charge and spin. As for diffusion in equilibrium, the path needn't pass through that form, though a guest that starts there has to get out of it first. The guest may take a host atom's site while that atom stays beside it (within 3.3 Å for the lowest form, unless the path has a lower one, and about 4.7 Å on the way, or 0.3 Å more in the larger cell). It leaves out the energy to form the defect, and any trapping at others.", "method": "Plane-wave PAW DFT in our DFT code, on the host's r²SCAN lattice, with the supercell fixed and all atoms free. Forms were relaxed from many starts and joined by climbing-image elastic bands, in r²SCAN at 420 eV, in 80 sites with one mean-value k-point. The search then went on from its low forms and hops in 320 sites with the Γ point. In all it took 155 relaxations and 119 bands in r²SCAN. r²SCAN's barrier is from single points on the deciding structures, at 520 eV with one mean-value k-point. HSE06's adds to each of those the change from r²SCAN to HSE06 in the 80-site cell, where both relaxed the forms and the bands. HSE06 had no search of its own. The barrier has no spin polarisation. Single points at 420 eV, with the searches' k-points, then tested the lowest form and the highest saddle against r²SCAN's triplet and, if that lay under 2.5 eV above, against a start with opposite spins. Warnings about magnetism can come from those. A charged cell has a uniform background, and no correction, which would nearly cancel in a barrier. There is no zero-point, thermal, spin–orbit or added dispersion term.", "known_errors": "Against measured barriers of interstitials, r²SCAN missed 13 in covalent semiconductors, mostly silicon, by 0.11 eV on average (at worst 0.75 too low); 5 of H, Li and He in TiO₂, SnO₂ and In₂O₃ by 0.42 eV on average (at worst 1.15 too low); and 10 loosely measured ones, most in nitrides, by 0.43 eV on average (at worst 1.15 too low). HSE06 did about as well. None was of a halogen or in HfO₂, ZrO₂ or Al₂O₃, and a measured barrier can include trapping or be along a harder direction. The search can miss a lower form or path. A second one, with other random starts and twice the effort, moved 3 of 97 barriers by over 0.1 eV. VASP, on the same structures, came within 0.02 eV of 18 r²SCAN barriers of closed-shell defects in hosts with a gap, on average, and 0.11 at worst.", "migration_barrier_eV": {"r2SCAN": 0.92, "HSE06": 0.97}, "r2SCAN_barrier_is_for_travel": "in all three dimensions", "directions": {"about": "These are r²SCAN's as relaxed, and those by extent count from form A. Directions and planes are in the conventional cell, and stand for their equivalents, which together may span more dimensions than one path does. All but the lowest had a lighter search, and so are upper bounds.", "r2SCAN_barriers_by_extent_of_travel_eV": {"in all three dimensions": 0.91}}, "path": {"about": "Structures and energies here are r²SCAN's as relaxed, before the final single points, and energies count from form A. A letter stands for all of a form's copies by symmetry, and a hop may be taken either way. Up to five of the lowest forms are listed, with those on the path. Other atoms than those named may lie well off their sites.", "forms": {"A": {"r2SCAN_energy_eV": 0.0, "is": "Pd between the sites, with a displaced Al atom 2.4 Å from it. Nearest to the guest are 4 O at 1.89 to 2.22 Å."}, "B": {"r2SCAN_energy_eV": 0.02, "is": "Pd between the sites, with a displaced Al atom 2.4 Å from it. Nearest to the guest are 2 O at 1.90 to 1.93 Å and 2 O at 2.14 to 2.18 Å."}, "C": {"r2SCAN_energy_eV": 0.03, "is": "Pd 1.0 Å from a site of Al, with a displaced Al atom 2.6 Å from it. Nearest to the guest are 4 O at 1.91 to 2.18 Å."}, "D": {"r2SCAN_energy_eV": 0.06, "is": "Pd between the sites. Nearest to the guest are 4 O at 1.97 to 2.07 Å and 1 O at 2.46 Å."}, "E": {"r2SCAN_energy_eV": 0.18, "is": "Pd between the sites. Nearest to the guest are 4 O at 1.92 to 2.15 Å and 1 Al at 2.34 Å."}, "F": {"r2SCAN_energy_eV": 0.2, "is": "Pd between the sites. Nearest to the guest are 2 O at 1.92 Å and 2 O at 2.13 Å."}, "G": {"r2SCAN_energy_eV": 0.84, "is": "Pd between the sites. Nearest to the guest are 5 O at 2.02 to 2.31 Å and 2 Al at 2.47 to 2.51 Å."}}, "hops": [{"hop": 1, "between": ["A", "B"], "largest_moves": "Pd by 1.4 Å", "r2SCAN_energies_along_it_eV": [0.0, 0.17, 0.49, 0.91, 0.87, 0.87, 0.33, 0.02], "is_the_highest": true, "its_moments_or_occupations_change_on_the_way": true}, {"hop": 2, "between": ["B", "G"], "largest_moves": "Pd by 0.9 Å", "r2SCAN_energies_along_it_eV": [0.02, 0.19, 0.62, 0.87, 0.84]}, {"hop": 3, "between": ["F", "G"], "largest_moves": "Al by 0.9 Å, Pd by 0.9 Å and O by 0.9 Å", "r2SCAN_energies_along_it_eV": [0.2, 0.37, 0.65, 0.91, 0.84]}, {"hop": 4, "between": ["C", "B"], "largest_moves": "Al by 1.3 Å", "r2SCAN_energies_along_it_eV": [0.03, 0.2, 0.55, 0.12, 0.02]}, {"hop": 5, "between": ["A", "C"], "largest_moves": "Al by 1.0 Å", "r2SCAN_energies_along_it_eV": [0.0, 0.27, 0.59, 0.22, 0.03]}], "a_sequence_of_hops_that_repeats": [1, 2, 3, 3, 2, 4, 5, 1, 4, 5], "at_the_highest_saddle": "Nearest to the guest are 5 O at 2.00 to 2.34 Å and 1 Al at 2.46 Å."}, "r2SCAN_as_relaxed_by_sites_in_the_supercell_eV": {"80": 0.98, "320": 0.92, "80, for the larger cell's form and saddle": 0.98}, "structures": {"about": "The cells are the host's r²SCAN ones. The atoms are those within 4.5 Å of the guest, in Å from it, as r²SCAN relaxed them. The saddle needn't lie beside the lowest form.", "space_group": "Ia-3d (230)", "conventional_cell_ang": [[12.009, 0.0, 0.0], [0.0, 12.009, 0.0], [0.0, 0.0, 12.009]], "supercell_ang": [[12.009, 12.009, 0.0], [12.009, -12.009, 0.0], [-12.009, 0.0, -12.009]], "lowest_form": ["Pd 0.00 0.00 0.00", "O -0.16 1.46 1.18", "O -0.22 -1.46 -1.31", "O 1.41 -0.95 1.31", "O -1.45 0.95 -1.38", "Al -1.90 -0.73 -1.29", "O 2.66 0.16 -0.65", "O -2.36 -1.38 0.26", "Al 2.21 -1.67 -0.32", "Y 2.11 1.59 1.27", "Al 2.02 1.38 -1.79", "O 1.45 2.63 -0.69", "Y -1.01 2.93 -0.25", "O 0.81 0.78 -2.93", "Al 0.45 -1.60 2.70", "Al -0.98 1.48 2.83", "Y -1.00 -3.23 -0.16", "O -0.63 -0.36 3.31", "O -0.67 -2.83 2.11", "O 1.42 -3.35 0.08", "O -2.75 0.79 2.33", "Al -0.94 1.41 -3.33", "O 2.36 -2.19 -2.08", "Y 0.51 -1.72 -3.43", "O 0.85 2.11 3.24", "Y -2.53 -1.59 2.73", "O -1.35 -0.43 -3.89", "O -1.41 3.24 2.20", "O -3.41 -1.00 -2.17", "O -0.64 3.16 -2.67", "O -3.39 2.61 0.07", "O -1.48 -2.91 -2.84", "O 3.84 -1.99 0.37", "Al -3.98 1.37 1.20", "Al -4.14 -1.74 -0.15"], "highest_saddle": ["Pd 0.00 0.00 0.00", "O 0.31 -0.59 -1.88", "O -1.85 -0.50 -0.63", "O 1.92 -0.36 0.69", "O 0.15 2.14 0.32", "O -0.22 0.28 2.31", "Al 0.88 -1.09 2.03", "Al -1.35 0.18 -2.26", "O -0.30 -2.24 1.42", "Y -0.67 -2.55 -1.03", "Al 2.52 -0.97 -1.09", "Al -0.61 2.23 1.99", "Y -2.16 -0.95 2.04", "O -2.40 1.48 1.58", "O 1.76 -2.68 -0.69", "Y 2.36 2.22 0.47", "O -1.37 1.88 -2.31", "O 2.90 0.83 -1.40", "Y -0.64 3.58 -1.03", "O 1.18 2.79 2.45", "Al -3.72 -0.95 -1.01", "Al 2.34 2.07 -2.55", "O 1.80 3.34 -1.47", "O 2.04 -1.56 3.20", "O 1.12 1.51 -3.69", "O -3.07 -0.38 -2.83", "Al -3.62 2.08 0.44", "O 2.73 -1.52 -2.85", "O -1.04 -2.24 -3.47", "O -3.05 -2.72 -1.39", "O -3.98 -1.49 0.75", "Y 0.90 -1.00 -4.13", "O -1.06 3.97 1.45", "O -4.22 0.88 -0.74", "O 4.19 -1.29 -0.42", "O -1.04 0.23 -4.29", "Y 3.89 -0.90 1.99", "O 3.56 1.46 2.32"]}, "warnings_in_any_run_including_those_set_aside": {"cutoff_below_recommended": "The cutoff of 420 eV is below the recommended 500 eV.", "changed_orbitals": "An atom's p, d or f electrons moved to other orbitals or atoms between two SCF runs.", "neb_electronic_states": "The barrier may be based on energies from two different electronic states.", "neb_end_point": "The first end point is at least 0.013 eV higher than another geometry on the same side of the energy maximum, so the barrier from this end point is underestimated.", "lost_moment": "An atom or the cell lost its initial magnetic moment."}, "run_times": ["a first look at one charge, with several r²SCAN relaxations side by side, in our DFT code (81 atoms): 196 s on 16 vCPUs (AMD EPYC).", "a stretch of the search, which is many r²SCAN relaxations and elastic bands, in our DFT code, 3 runs (81 to 321 atoms): 601 to 6,321 s each on 16 vCPUs (AMD EPYC).", "r²SCAN single point, in our DFT code, 2 runs (81 atoms): 16 to 20 s each on 16 vCPUs (AMD EPYC).", "r²SCAN single point, at the higher cutoff and on the finer mesh, in our DFT code, 7 runs (321 atoms): 97 to 121 s each on 16 vCPUs (AMD EPYC).", "relaxations in r²SCAN and then in HSE06, in our DFT code, 3 runs (81 atoms): 70 to 80 s each on 16 vCPUs (AMD EPYC).", "elastic bands in r²SCAN and then in HSE06, with their ends' relaxations, in our DFT code, 4 runs (81 atoms): 286 to 550 s each on 16 vCPUs (AMD EPYC).", "HSE06 single point, in our DFT code (81 atoms): 44 s on 16 vCPUs (AMD EPYC).", "r²SCAN single points that test a closed shell against spin-polarised states, in our DFT code (321 atoms): 471 s on 16 vCPUs (AMD EPYC).", "r²SCAN and HSE06 single points that test a closed shell against spin-polarised states, in our DFT code, 2 runs (81 atoms): 296 to 314 s each on 16 vCPUs (AMD EPYC)."]}